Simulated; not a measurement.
{"formula": "Pt2CuAu6", "space_group": "C2/m", "property": "electric field gradients and quadrupole couplings", "method": {"name": "r²SCAN", "program": "dft", "known_error": "These runs use's own PAW data, which differ from the ground state's."}, "notes": ["The gradients are for atoms at rest. Vzz is the tensor's principal value of largest size. A coupling is the size of eQVzz/h, for the isotope's tabulated quadrupole moment Q (Stone, IAEA, INDC(NDS)-0833, 2021). A site's number counts its element's sites in the structure's order.", "Spin–orbit coupling is left out, which can move the gradients at and beside Pt and Au. In our tests it moved some heavy elements' by next to nothing, and Bi's in Bi₂Se₃ by over half.", "We haven't compared a gradient at Pt with measurement, so the known error doesn't cover it."], "caution": "Some of these results are doubtful; see the notes after them.", "structure": {"cell": {"a": 8.924, "b": 4.046, "c": 8.553, "beta": 107.45}, "sites": [["Pt", "4i", 0.3348, 0, 0.4466], ["Cu", "2a", 0, 0, 0], ["Au", "4i", 0.002, 0, 0.3312], ["Au", "4i", 0.3339, 0, 0.78], ["Au", "4i", 0.3348, 0, 0.1076]], "relaxed_in": "r²SCAN", "starting_structure": "a calculated one from the Alexandria database"}, "values": {"sites": {"Pt": {"Vzz_1e21_V_per_m2": -2.45, "asymmetry": 0.76}, "Cu": {"Vzz_1e21_V_per_m2": 0.27, "asymmetry": 0.31, "isotope": "63Cu", "quadrupole_coupling_size_MHz": 1.42, "highest_NQR_line_MHz": 0.721}, "Au1": {"Vzz_1e21_V_per_m2": 5.45, "asymmetry": 0.39, "Vzz_axis": "along c (along its bonds to Au and Cu)", "isotope": "197Au", "quadrupole_coupling_size_MHz": 72.1, "highest_NQR_line_MHz": 36.9}, "Au2": {"Vzz_1e21_V_per_m2": -3.24, "asymmetry": 0.02, "Vzz_axis": "along c (along its bonds to Au and Pt)", "isotope": "197Au", "quadrupole_coupling_size_MHz": 42.9, "highest_NQR_line_MHz": 21.4}, "Au3": {"Vzz_1e21_V_per_m2": -4.95, "asymmetry": 0.38, "Vzz_axis": "at 14° to its shortest bond (to Au)", "isotope": "197Au", "quadrupole_coupling_size_MHz": 65.5, "highest_NQR_line_MHz": 33.5}}}, "ground_state": {"method": "r²SCAN", "program": "dft", "energy_above_hull_meV_per_atom": 59, "magnetic_order": "none"}, "notes_on_the_results": {"notes": ["By Löwdin's projections in the DFT code, Au1's d orbitals hold 9.72 electrons, and dxy + dx²−y² − (dxz + dyz)/2 − dz² is −0.01, with z along the axis of Vzz; Au2's d orbitals hold 9.74 electrons, and dxy + dx²−y² − (dxz + dyz)/2 − dz² is +0.01, with z along the axis of Vzz; Au3's d orbitals hold 9.76 electrons, and dxy + dx²−y² − (dxz + dyz)/2 − dz² is +0.01, with z along the axis of Vzz. These counts move charge from anions to cations, so they compare only between sites with like neighbours, and to about 0.03 electron. A positive imbalance makes Vzz more positive, but uneven p orbitals, which aren't counted, often outweigh it.", "The gradient at Pt is what is left of large parts that cancel.", "The gradient at Au1, Au2 and Au3 is less sure than the known error says. Those of linear gold(I) were 11 to 38% too small, and those of square-planar gold(III) up to 1.9 mm/s off, most of all where the measured one is near zero.", "At Pt and Cu, a coarser mesh of k-points may change the gradient by up to a quarter, or by 0.04 × 10²¹ V/m² where it is small."]}, "run_times": {"this_property": ["r²SCAN single point with electric field gradients (9 atoms, 2,800 k-points): 32 s on 16 vCPUs (Intel Xeon).", "r²SCAN single point with electric field gradients on a coarser k-mesh as a check (9 atoms, 1,296 k-points): 57 s on 4 vCPUs (Intel Xeon).", "r²SCAN single point (9 atoms, 576 k-points): 21 s on 16 vCPUs (Intel Xeon).", "Together these used 18 vCPU-minutes."]}}